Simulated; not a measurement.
{"formula": "LiVO2(TeO3)", "space_group": "P2_12_12_1", "property": "point defect", "of": {"defect": "interstitial O"}, "method": {"name": "r²SCAN supercell at one k-point, searched from several starting structures in PBEsol, corrected for its size, and set against HSE06's band edges", "program": "VASP 6.6.1, with our DFT code for the band edges and the permittivity, and pydefect 0.10.1 for the correction"}, "notes": ["Charges from +4 to −2 were calculated, in a supercell of 64 atoms whose images lie 9.8 Å apart. There, at one mean-value k-point, away from Γ, VASP relaxed 23 defect structures with PBEsol, and then, with r²SCAN, the best at each charge that the defect held. A relaxation stops, often at its first step in the second functional, once it is predicted to gain under 4 meV more in the first or 8 meV in the second, and that gain is counted. One that runs out of steps may have up to 50 meV left. The size correction (after Kumagai and Oba) uses a static permittivity of 11 to 21 by axis.", "Each charge's spin was chosen at a k-point that splits degenerate levels, and in PBEsol unless another came close there, so a higher one may be the true one. Only its likeliest places were calculated, so a lower one may have been missed. Only the nearest neighbours are listed, so longer bonds may be left out.", "The remaining notes are on the crystal's structure and ground state.", "In a chromate or an alkali metal's vanadate, the gap in r²SCAN can be too wide, as four were by 15 to 23% in our tests."], "caution": "Some of these results are doubtful; see the notes after them.", "values": {"stable_charges": null, "transition_levels": null, "formation_energy_with_fermi_level_at_valence_band_top_eV": null, "formation_energy_with_fermi_level_in_mid_gap_eV": null}, "structure": {"cell": {"a": 5.132, "b": 8.331, "c": 9.577}, "sites": [["Li", "4a", 0.037, 0.1195, 0.0262], ["V", "4a", 0.0419, 0.4767, 0.1482], ["Te", "4a", 0.037, 0.1845, 0.6466], ["O", "4a", 0.1589, 0.508, 0.3094], ["O", "4a", 0.1647, 0.0238, 0.5312], ["O", "4a", 0.1843, 0.6758, 0.0811], ["O", "4a", 0.2156, 0.1006, 0.8077], ["O", "4a", 0.2124, 0.3244, 0.0897]], "relaxed_in": "r²SCAN", "starting_structure": "a calculated one from the Materials Project"}, "ground_state": {"method": "r²SCAN", "program": "our DFT code", "energy_above_hull_meV_per_atom": 0, "magnetic_order": "none"}, "notes_on_the_results": {"notes": ["The band edges are HSE06's, by our DFT code, 4.0 eV apart. Aligned by the mean electrostatic potential, HSE06's valence-band top lies 0.52 eV below r²SCAN's, and its conduction-band bottom 0.55 eV above r²SCAN's, whose gap is 2.95 eV with the supercell's settings. These values leave out spin–orbit coupling, which hardly changes the ground state's gap. Unless it is said below, a deep level stays put while those edges move, so its depth changes by that edge's shift.", "The defect's levels aren't settled, since at a charge of +4 and +3 the whole cell rearranged. Started from the same rearrangement, the perfect supercell gains nothing that matters in PBEsol, so the rearrangement is the defect's own, and reaches too far for this cell.", "The study goes on without counting those runs of the defect, so none of the numbers below is settled. That leaves no calculated state at a charge of +4 and +3, though one there may be stable. It may lie far lower, so any formation energy below may be far too high, and any charge beyond those that were calculated is a guess. As the Fermi level rises through the gap, the defect's charge goes from +2 to 0, then −2. (+2/0) lies 1.02 eV above the valence-band top and 3.00 eV below the conduction-band bottom. It takes more than one electron at once (negative U), and there the charge +1 lies 0.25 eV higher. (0/−2) lies 2.37 eV above the valence-band top and 1.65 eV below the conduction-band bottom. It takes more than one electron at once (negative U), and there the charge −1 lies 0.76 eV higher with its hole self-trapped (and its self-interaction taken out).", "At a charge of −2, it has 1 Te at 1.91 Å, 1 V at 2.01 Å and 1 Li at 2.11 Å, and 2 O atoms have moved 0.8 to 1.0 Å away from it. At a charge of 0, it has 1 Te at 1.81 Å and 1 V at 2.31 Å. At a charge of +2, it has 1 Te at 1.82 Å and 1 V at 2.17 Å.", "Formation energy, not settled: 1.32 eV with the Fermi level in mid-gap (−0.72 eV at the valence-band top and −1.98 eV at the conduction-band bottom), under the conditions of growth that favour the defect most, with a chemical potential, counted from the element at 0 K, of −1.10 eV for O, in equilibrium with O₂ gas at 1000 K and 1 bar. Under the conditions that favour it least, it costs 0.50 eV more. Where the energy is below zero, the defect would form until it had moved the Fermi level.", "At a charge of +2 the defect can capture an electron from the conduction-band bottom, which frees 2.75 eV. Its luminescence isn't settled, since its levels aren't, so these numbers are only for information. The atoms then move, by 7.5 amu^½ Å in mass-weighted distance, and give 1.19 eV to phonons, so the emission peaks at 1.55 eV. By the forces that set off that motion, the phonons' mean energy is 41 meV, and so the Huang–Rhys factor is 29. That makes the band 0.52 eV wide at half its height in the cold, and 0.64 eV at 300 K. The two states' parabolas cross 0.50 eV up, which is the classical barrier to capture without light. Any error in HSE06's gap passes into these energies. This capture is at the level (+2/+1), 1.27 eV above the valence-band top and 2.75 eV below the conduction-band bottom. That isn't among the levels above, since the state at a charge of +1 misses being stable by 0.25 eV where it comes nearest. In that state, with one unpaired electron and 69% of the atoms' spin on one O, it has 1 Te at 1.93 Å and 1 V at 2.39 Å.", "At a charge of +4 at least one starting structure didn't settle, or rearranged the whole cell, and is left out.", "These further numbers aren't settled. States at a charge of +4 and +3 aren't counted, since the whole cell rearranged. If they are counted, then by r²SCAN's own states, at +4, +3, +2, +1, 0, −1 and −2, without the trapped one, (+4/+3) lies 0.55 eV above the valence-band top, and (+3/+2) lies 0.69 eV above the valence-band top.", "The remaining notes are on the crystal's structure and ground state.", "Learned potentials relaxed some other structures of this formula and put them higher, and DFT didn't calculate them, so one may still be lower."], "on_the_method": {"known_error": "This sort of defect wasn't checked systematically, but donors' levels deeper than 0.1 eV were 0.4 eV from measured ones on average, and anion vacancies' 0.6 eV; formation energies were 0.5 eV off for Schottky and Frenkel pairs, nearly all in halides, and a like calculation of neutral oxygen vacancies was 0.8 eV off."}}, "run_times": {"this_property": ["Our DFT code, r²SCAN single point (32 atoms, 24 k-points): 14 s on 4 vCPUs (Intel Xeon).", "Our DFT code, HSE06 single point (32 atoms, 45 k-points): 3.2 min on 16 vCPUs (Intel Xeon).", "Our DFT code, r²SCAN single point with band energies (32 atoms, 54 k-points, bands at 4 k-points): 7 s on 16 vCPUs (AMD EPYC).", "Our DFT code, r²SCAN DFPT Γ-point phonons, permittivity and Born charges with their ground state (32 atoms, 24 k-points, further k-points of its own for the field's response): 2.3 min on 16 vCPUs (Intel Xeon).", "pydefect, finite-size charge corrections, 37 runs: 2 to 6 s each on 4 vCPUs, summing to 1.8 min.", "Its runs, timed or not, include those on the perfect crystal, and any on an element, but not those behind its hull of competing phases."]}}